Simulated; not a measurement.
{"formula": "Mg2HgZnSe4", "space_group": "I-42m", "property": "Seebeck coefficient against doping and temperature", "of": {"carriers": "electrons"}, "method": {"name": "Boltzmann equation at a constant relaxation time, on HSE06's bands with spin–orbit coupling, as our own script fitted them to its levels and r²SCAN's", "program": "The DFT code and BoltzTraP2 26.3.1"}, "notes": ["BoltzTraP2 interpolated the bands from 88 k-points that symmetry leaves distinct, and misses further points near the edges by about 1 meV.", "Each mass is that of one parabolic band with as many electrons and the same conductivity or Seebeck coefficient.", "The values without an axis are for grains of all orientations side by side.", "While one sign of carrier conducts, the coefficient depends on how the relaxation time changes with energy, and not on its length. The second set of values has scattering in proportion to the density of states, which in doped crystals missed measurements by more, nearly always falling short, and sometimes had the wrong sign.", "The highest power factor is sought among the dopings of 10¹⁷ to 10²¹ per cm³ that give the coefficient the carriers' own sign, and leave the Fermi level within 0.5 eV of the gap.", "Doping only moves the Fermi level in the static crystal's bands, which is crude at 10²¹ per cm³. Phonon drag and polarons are left out, and whether the crystal can be so doped or so heated isn't calculated.", "The remaining notes are on the crystal's structure and ground state.", "The gap in r²SCAN+rVV10 is typically 20 to 30% too narrow, by our tests.", "With spin–orbit coupling a gap in r²SCAN+rVV10 is usually too narrow, so it needn't be nearer the real one than the gap without."], "caution": "Some of these results are doubtful; see the notes after them.", "structure": {"cell": {"a": 5.936, "c": 11.681}, "sites": [["Mg", "4d", 0, 0.5, 0.25], ["Hg", "2a", 0, 0, 0], ["Zn", "2b", 0, 0, 0.5], ["Se", "8i", 0.2338, 0.2338, 0.3747]], "relaxed_in": "r²SCAN+rVV10", "starting_structure": "a calculated one from the Alexandria database"}, "values": {"net_doping_per_cm3": [1e+18, 1e+19, 1e+20, 1e+21], "seebeck_coefficient_microvolt_per_K": {"300 K": [-261, -99, -26, null], "600 K": [-351, -168, -52, null], "900 K": [-407, -218, -78, null]}, "seebeck_coefficient_with_scattering_by_density_of_states_microvolt_per_K": {"300 K": [-211, -63, -8, null], "600 K": [-296, -119, -17, null], "900 K": [-348, -161, -29, null]}, "seebeck_coefficient_by_axis_microvolt_per_K": {"a": {"300 K": [-261, -99, -26, null], "600 K": [-351, -168, -52, null], "900 K": [-407, -218, -79, null]}, "c": {"300 K": [-261, -99, -26, null], "600 K": [-351, -168, -51, null], "900 K": [-406, -217, -76, null]}}, "conductivity_over_relaxation_time_1e18_per_ohm_m_s": {"300 K": [0.17, 1.6, 12, null], "600 K": [0.16, 1.5, 12, null], "900 K": [0.15, 1.4, 11, null]}, "conductivity_over_relaxation_time_by_axis_1e18_per_ohm_m_s": {"a": {"300 K": [0.18, 1.7, 13, null], "600 K": [0.17, 1.6, 13, null], "900 K": [0.16, 1.5, 12, null]}, "c": {"300 K": [0.15, 1.4, 10, null], "600 K": [0.14, 1.3, 10, null], "900 K": [0.13, 1.2, 9.7, null]}}, "fermi_level_above_the_conduction_band_bottom_eV": {"300 K": [-0.01, 0.09, 0.4, null], "600 K": [-0.08, 0.07, 0.39, null], "900 K": [-0.17, 0.03, 0.38, null]}, "conductivity_mass_in_electron_masses": {"300 K": [0.17, 0.18, 0.24, null], "600 K": [0.18, 0.19, 0.24, null], "900 K": [0.19, 0.2, 0.25, null]}, "seebeck_mass_in_electron_masses": {"300 K": [0.16, 0.16, 0.19, null], "600 K": [0.16, 0.17, 0.19, null], "900 K": [0.17, 0.17, 0.19, null]}, "highest_power_factor_over_relaxation_time_1e10_W_per_m_K2_s": {"300 K": 1.6, "600 K": 4.4, "900 K": 7.8}, "doping_at_that_power_factor_per_cm3": {"300 K": 6e+18, "600 K": 2e+19, "900 K": 3e+19}, "seebeck_coefficient_at_that_power_factor_microvolt_per_K": {"300 K": -132, "600 K": -137, "900 K": -137}, "gap_of_these_bands_eV": 2.02}, "ground_state": {"method": "r²SCAN+rVV10", "program": "dft", "energy_above_hull_meV_per_atom": 29, "magnetic_order": "none"}, "notes_on_the_results": {"notes": ["The bands are r²SCAN's, corrected by a fit to HSE06's own levels at 39 k-points. Near the edges the fit misses a point that is left out of it by about 2 meV, on average.", "The bands have a gap of 2.02 eV, against a gap of 1.55 eV in r²SCAN with spin–orbit coupling.", "Within 0.3 eV of their bottom, the conduction bands have minima at Γ (one valley).", "A null Seebeck coefficient at one doping is where the Fermi level would lie over 0.5 eV beyond the gap, which wasn't calculated."], "on_the_method": {"known_error": "In our only tests with gaps over 1 eV in r²SCAN, on three oxides and TiCoSb, whose gaps reach 2.2 eV, it fell short of all 14 measured coefficients, typically by a third."}}, "run_times": {"this_property": ["r²SCAN single point, 2 runs (8 atoms): 8 s (75 k-points) and 9 s (200 k-points) on 4 vCPUs (Intel Xeon 6975P-C).", "r²SCAN single point with band energies, 2 runs (8 atoms, 75 k-points): 9 s (bands at 3 k-points) and 15 s (bands at 49 k-points) on 4 vCPUs (Intel Xeon 6975P-C).", "r²SCAN+SOC single point with band energies, 4 runs (8 atoms, 75 k-points): from 12 s (bands at 12 k-points) to 63 s (bands at 68 k-points) on 16 vCPUs, summing to 1.8 min.", "r²SCAN+SOC single point with band energies, 2 runs (8 atoms, 75 k-points): 31 s (bands at 2 k-points) and 36 s (bands at 5 k-points) on 4 vCPUs (AMD EPYC).", "Gaussian-process model of a hybrid's correction to the bands, 3 runs: 1 s each on 4 vCPUs (Intel Xeon), summing to 3 s.", "HSE06+SOC single point with band energies, 2 runs (8 atoms, 16 k-points, light settings): 3.3 min (bands at 15 k-points) and 3.8 min (bands at 19 k-points) on 16 vCPUs (AMD EPYC).", "BoltzTraP2, band interpolation and Boltzmann transport (8 atoms, 12 bands, 88 irreducible k-points): 10 s on 4 vCPUs (Intel Xeon).", "BoltzTraP2, band interpolation and search for valleys (8 atoms, 12 bands, 88 irreducible k-points): 7 s on 4 vCPUs (Intel Xeon).", "Together these used 2.5 vCPU-hours."]}}